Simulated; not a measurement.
{"formula": "BeO", "space_group": "I4/m", "property": "effective masses", "method": {"name": "r²SCAN without spin–orbit coupling or phonons, as the bare bands' conductivity masses, averaged over each edge's carriers at 300 K", "program": "The DFT code and BoltzTraP2 26.3.1", "known_error": "In our tests against HSE06 with spin–orbit coupling, r²SCAN's mean masses were 8% off for the electrons of 12 semiconductors and 13% off for the holes of nine, which were mostly too light."}, "notes": ["A carrier's mass is the harmonic mean over directions.", "The distance to the next band is the least at one k-point, among the states within 0.1 eV of the edge.", "The remaining notes are on the crystal's structure and ground state.", "The gap in r²SCAN is typically 20 to 30% too narrow, by our tests."], "caution": "The crystal's structure or ground state is in some doubt; see the notes after the results.", "structure": {"cell": {"a": 6.786, "c": 2.763}, "sites": [["Be", "8h", 0.1292, 0.2959, 0], ["O", "8h", 0.1035, 0.718, 0]], "relaxed_in": "r²SCAN", "starting_structure": "a calculated one from the Alexandria database"}, "values": {"electron_mass_mₑ": 0.63, "electron_masses_by_direction_mₑ": {"in the ab plane": 0.58, "along c": 0.76}, "electron_density_of_states_mass_mₑ": 0.63, "effective_density_of_conduction_states_at_300_K_per_cm3": 1.2e+19, "conduction_bottom_at": "Γ", "distance_to_the_next_conduction_band_eV": 3.22, "hole_mass_mₑ": 1.7, "hole_masses_by_direction_mₑ": {"in the ab plane": 3.7, "along c": 0.79}, "hole_density_of_states_mass_mₑ": 2.3, "effective_density_of_valence_states_at_300_K_per_cm3": 8.7e+19, "valence_top_at": "Γ", "distance_to_the_next_valence_band_eV": 0.04}, "ground_state": {"method": "r²SCAN", "program": "dft", "energy_above_hull_meV_per_atom": 104, "magnetic_order": "none"}, "notes_on_the_results": {"notes": ["The remaining notes are on the crystal's structure and ground state.", "The crystal lies 104 meV per atom above another structure of this formula, a measured one (COD 9008861) in space group P6_3mc."]}, "run_times": {"this_property": ["r²SCAN single point with band energies, 5 runs (8 atoms, 160 k-points): from 5 s (bands at 220 k-points) to 9 s (bands at 320 k-points) on 4 vCPUs (AMD EPYC), summing to 36 s.", "BoltzTraP2, band interpolation and Boltzmann transport (8 atoms, 5 bands, 618 irreducible k-points): 13 s on 4 vCPUs (AMD EPYC).", "Together these used 3.3 vCPU-minutes."]}}